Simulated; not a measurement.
{"series": "an adatom's exchange into the top layer, as the strain changes (dopant: C; crystal: Si; face: (001)-2×1; cover: none)", "what_changes": "the strain", "about": "These values are gathered from the members' own records, and the series may have further members that aren't given here. A pair of members is compared in the methods that have both. The methods disagree on it if two put it in opposite orders, each by more than any stated margin, and it's otherwise too close to tell if one is within that margin. Signs are counted likewise. A percentage is null where the mean size is within the margin. Agreement between methods doesn't show that they're right.", "quantities": [{"quantity": "the barrier from the lowest earlier minimum on the surface to the saddle, in eV", "methods_and_checks": ["Plane-wave PAW DFT on slabs in the DFT code, with no zero-point terms. A learned potential proposed the structures, r²SCAN+rVV10 converged them, and any other method is a single point on those. This sort of step hasn't been checked against measurements. Where 17 of our saddles' energies from the gas were set against experiments, mostly for small molecules on silicon and metals, r²SCAN+rVV10 was off by 0.38 eV on average (70% of their mean size), and too low in 16. On the same structures the error was 0.30 eV (55%) in rev-vdW-DF2, 0.28 eV (51%) in RPBE. RPBE has no dispersion term, so can put a state that dispersion binds, as it does a large adsorbed molecule, far too high. The methods' agreement is therefore also counted without it."], "members": [{"member": "strained by −3.0% in its plane", "note": "Its own record lists a doubt. ", "r²SCAN+rVV10": 1.12, "HSE06-D3(BJ)": 1.09, "rev-vdW-DF2": 0.99, "RPBE": 0.98}, {"member": "strained by −1.5% in its plane", "note": "Its own record lists a doubt. ", "r²SCAN+rVV10": 1.08, "HSE06-D3(BJ)": 1.02, "rev-vdW-DF2": 0.94, "RPBE": 0.93}, {"member": "none", "note": "Its own record lists a doubt. ", "r²SCAN+rVV10": 1.02, "HSE06-D3(BJ)": 0.95, "rev-vdW-DF2": 0.88, "RPBE": 0.87}, {"member": "strained by +1.5% in its plane", "note": "Its own record lists a doubt. In one of its states a bare dimer is flat, and the methods disagree on what that costs. ", "r²SCAN+rVV10": 1.01, "HSE06-D3(BJ)": 0.91, "rev-vdW-DF2": 0.82, "RPBE": 0.8}, {"member": "strained by +3.0% in its plane", "note": "Its own record lists a doubt. In one of its states a bare dimer is flat, and the methods disagree on what that costs. ", "r²SCAN+rVV10": 1.0, "HSE06-D3(BJ)": 0.95, "rev-vdW-DF2": 0.89, "RPBE": 0.9}], "agreement": {"margin": 0.03, "all methods but RPBE": {"on_each_member's_sign": {"agree": 5, "disagree": 0}, "on_each_pair's_order": {"agree": 7, "disagree": 0, "too_close_to_tell": 3}}, "all methods": {"on_each_member's_sign": {"agree": 5, "disagree": 0}, "on_each_pair's_order": {"agree": 6, "disagree": 0, "too_close_to_tell": 4}}, "HSE06-D3(BJ) against r²SCAN+rVV10": {"on_each_member's_sign": {"agree": 5, "disagree": 0}, "on_each_pair's_order": {"agree": 7, "disagree": 0, "too_close_to_tell": 3}, "mean_difference": -0.062, "mean_absolute_difference_as_percent_of_the_mean_size": 5.9, "mean_absolute_difference_in_changes_between_members_as_percent_of_their_mean_size": 51.6}, "rev-vdW-DF2 against r²SCAN+rVV10": {"on_each_member's_sign": {"agree": 5, "disagree": 0}, "on_each_pair's_order": {"agree": 7, "disagree": 0, "too_close_to_tell": 3}, "mean_difference": -0.142, "mean_absolute_difference_as_percent_of_the_mean_size": 13.6, "mean_absolute_difference_in_changes_between_members_as_percent_of_their_mean_size": 54.8}, "RPBE against r²SCAN+rVV10": {"on_each_member's_sign": {"agree": 5, "disagree": 0}, "on_each_pair's_order": {"agree": 6, "disagree": 0, "too_close_to_tell": 4}, "mean_difference": -0.15, "mean_absolute_difference_as_percent_of_the_mean_size": 14.3, "mean_absolute_difference_in_changes_between_members_as_percent_of_their_mean_size": 74.2}}}, {"quantity": "the largest rise on the whole way from the reactants to the products, any desorption included, in eV", "methods_and_checks": ["Plane-wave PAW DFT on slabs in the DFT code, with no zero-point terms. A learned potential proposed the structures, r²SCAN+rVV10 converged them, and any other method is a single point on those. This sort of step hasn't been checked against measurements. Where 17 of our saddles' energies from the gas were set against experiments, mostly for small molecules on silicon and metals, r²SCAN+rVV10 was off by 0.38 eV on average (70% of their mean size), and too low in 16. On the same structures the error was 0.30 eV (55%) in rev-vdW-DF2, 0.28 eV (51%) in RPBE. RPBE has no dispersion term, so can put a state that dispersion binds, as it does a large adsorbed molecule, far too high. The methods' agreement is therefore also counted without it."], "members": [{"member": "strained by −3.0% in its plane", "note": "Its own record lists a doubt. ", "r²SCAN+rVV10": 1.12, "HSE06-D3(BJ)": 1.09, "rev-vdW-DF2": 0.99, "RPBE": 0.98}, {"member": "strained by −1.5% in its plane", "note": "Its own record lists a doubt. ", "r²SCAN+rVV10": 1.08, "HSE06-D3(BJ)": 1.02, "rev-vdW-DF2": 0.94, "RPBE": 0.93}, {"member": "none", "note": "Its own record lists a doubt. ", "r²SCAN+rVV10": 1.02, "HSE06-D3(BJ)": 0.95, "rev-vdW-DF2": 0.88, "RPBE": 0.87}, {"member": "strained by +1.5% in its plane", "note": "Its own record lists a doubt. In one of its states a bare dimer is flat, and the methods disagree on what that costs. ", "r²SCAN+rVV10": 1.01, "HSE06-D3(BJ)": 0.91, "rev-vdW-DF2": 0.82, "RPBE": 0.8}, {"member": "strained by +3.0% in its plane", "note": "Its own record lists a doubt. In one of its states a bare dimer is flat, and the methods disagree on what that costs. ", "r²SCAN+rVV10": 1.0, "HSE06-D3(BJ)": 0.95, "rev-vdW-DF2": 0.89, "RPBE": 0.9}], "agreement": {"margin": 0.03, "all methods but RPBE": {"on_each_member's_sign": {"agree": 5, "disagree": 0}, "on_each_pair's_order": {"agree": 7, "disagree": 0, "too_close_to_tell": 3}}, "all methods": {"on_each_member's_sign": {"agree": 5, "disagree": 0}, "on_each_pair's_order": {"agree": 6, "disagree": 0, "too_close_to_tell": 4}}, "HSE06-D3(BJ) against r²SCAN+rVV10": {"on_each_member's_sign": {"agree": 5, "disagree": 0}, "on_each_pair's_order": {"agree": 7, "disagree": 0, "too_close_to_tell": 3}, "mean_difference": -0.062, "mean_absolute_difference_as_percent_of_the_mean_size": 5.9, "mean_absolute_difference_in_changes_between_members_as_percent_of_their_mean_size": 51.6}, "rev-vdW-DF2 against r²SCAN+rVV10": {"on_each_member's_sign": {"agree": 5, "disagree": 0}, "on_each_pair's_order": {"agree": 7, "disagree": 0, "too_close_to_tell": 3}, "mean_difference": -0.142, "mean_absolute_difference_as_percent_of_the_mean_size": 13.6, "mean_absolute_difference_in_changes_between_members_as_percent_of_their_mean_size": 54.8}, "RPBE against r²SCAN+rVV10": {"on_each_member's_sign": {"agree": 5, "disagree": 0}, "on_each_pair's_order": {"agree": 6, "disagree": 0, "too_close_to_tell": 4}, "mean_difference": -0.15, "mean_absolute_difference_as_percent_of_the_mean_size": 14.3, "mean_absolute_difference_in_changes_between_members_as_percent_of_their_mean_size": 74.2}}}, {"quantity": "the reaction energy, in eV", "methods_and_checks": ["Plane-wave PAW DFT on slabs in the DFT code, with no zero-point terms. A learned potential proposed the structures, r²SCAN+rVV10 converged them, and any other method is a single point on those. This sort of step hasn't been checked against measurements. Where 17 of our saddles' energies from the gas were set against experiments, mostly for small molecules on silicon and metals, r²SCAN+rVV10 was off by 0.38 eV on average (70% of their mean size), and too low in 16. On the same structures the error was 0.30 eV (55%) in rev-vdW-DF2, 0.28 eV (51%) in RPBE. RPBE has no dispersion term, so can put a state that dispersion binds, as it does a large adsorbed molecule, far too high. The methods' agreement is therefore also counted without it."], "members": [{"member": "strained by −3.0% in its plane", "note": "Its own record lists a doubt. ", "r²SCAN+rVV10": -0.74, "HSE06-D3(BJ)": -0.74, "rev-vdW-DF2": -0.68, "RPBE": -0.66}, {"member": "strained by −1.5% in its plane", "note": "Its own record lists a doubt. ", "r²SCAN+rVV10": -0.71, "HSE06-D3(BJ)": -0.71, "rev-vdW-DF2": -0.67, "RPBE": -0.65}, {"member": "none", "note": "Its own record lists a doubt. ", "r²SCAN+rVV10": -0.66, "HSE06-D3(BJ)": -0.67, "rev-vdW-DF2": -0.64, "RPBE": -0.62}, {"member": "strained by +1.5% in its plane", "note": "Its own record lists a doubt. In one of its states a bare dimer is flat, and the methods disagree on what that costs. ", "HSE06-D3(BJ)": -0.74, "rev-vdW-DF2": -0.56, "RPBE": -0.57}, {"member": "strained by +3.0% in its plane", "note": "Its own record lists a doubt. In one of its states a bare dimer is flat, and the methods disagree on what that costs. ", "r²SCAN+rVV10": -0.58, "HSE06-D3(BJ)": -0.56, "rev-vdW-DF2": -0.57, "RPBE": -0.57}]}]}